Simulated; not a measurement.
{"formula": "BaCaGe3", "space_group": "Cmcm", "property": "electric field gradients and quadrupole couplings", "method": {"name": "r²SCAN", "program": "dft", "known_error": "In our tests on 74 crystals, 83 quadrupole couplings of various elements lay typically 10% from the measured ones, and within 25% four times in five, though small ones can be far off."}, "notes": ["The gradients are for atoms at rest. Vzz is the tensor's principal value of largest size. A coupling is the size of eQVzz/h, for the isotope's tabulated quadrupole moment Q (Stone, IAEA, INDC(NDS)-0833, 2021). A site's number counts its element's sites in the structure's order."], "caution": "Some of these results are doubtful; see the notes after them.", "values": {"sites": {"Ba": {"Vzz_1e21_V_per_m2": -3.05, "asymmetry": 0.02, "Vzz_axis": "along c", "isotope": "137Ba", "quadrupole_coupling_size_MHz": 17.4, "highest_NQR_line_MHz": 8.7}, "Ca": {"Vzz_1e21_V_per_m2": 0.15, "asymmetry": 0.2, "isotope": "43Ca", "quadrupole_coupling_size_MHz": 0.147, "highest_NQR_line_MHz": 0.031}, "Ge1": {"Vzz_1e21_V_per_m2": -9.51, "asymmetry": 0.02, "isotope": "73Ge", "quadrupole_coupling_size_MHz": 45.1, "highest_NQR_line_MHz": 7.51}, "Ge2": {"Vzz_1e21_V_per_m2": 7.96, "asymmetry": 0.29, "isotope": "73Ge", "quadrupole_coupling_size_MHz": 37.7, "highest_NQR_line_MHz": 6.25}, "Ge3": {"Vzz_1e21_V_per_m2": -5.79, "asymmetry": 0.17, "isotope": "73Ge", "quadrupole_coupling_size_MHz": 27.4, "highest_NQR_line_MHz": 4.56}}}, "structure": {"cell": {"a": 4.706, "b": 28.379, "c": 4.092}, "sites": [["Ba", "4c", 0, 0.0787, 0.25], ["Ca", "4c", 0, 0.7948, 0.25], ["Ge", "4c", 0, 0.3679, 0.25], ["Ge", "4c", 0, 0.4754, 0.25], ["Ge", "4c", 0, 0.6864, 0.25]], "relaxed_in": "r²SCAN", "starting_structure": "a calculated one from the Alexandria database"}, "ground_state": {"method": "r²SCAN", "program": "dft", "energy_above_hull_meV_per_atom": 59, "magnetic_order": "none"}, "notes_on_the_results": {"notes": ["At Ca, Ge1, Ge2 and Ge3, a coarser mesh of k-points may change the gradient by up to a quarter, or by 0.04 × 10²¹ V/m² where it is small."]}, "run_times": {"this_property": ["r²SCAN single point with electric field gradients, 2 runs (10 atoms): 18 s (720 k-points) and 33 s (1,344 k-points) on 16 vCPUs (AMD EPYC)."]}}